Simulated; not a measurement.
{"formula": "Sr2FeAlO6", "space_group": "P4/mmm", "property": "magnetocrystalline anisotropy and orbital moments", "method": {"name": "r²SCAN with spin–orbit coupling, by second variation with a local stand-in for r²SCAN's exchange–correlation kernel in the spins' response", "program": "dft", "known_error": "On 20 ferromagnetic metals in our tests, given their measured structures and orders, it had the measured easy direction for 15 and the anisotropy constant within a factor of two for 10, but another order can reverse its sign."}, "notes": ["The finest k-mesh has 3,456 points, with 71 empty bands and a smearing of 0.1 eV.", "An element's sites are numbered as they come in the structure.", "The remaining notes are on the crystal's structure and ground state.", "r²SCAN+U can choose the wrong magnetic order, or give one to a crystal that really has none."], "caution": "The crystal's structure or ground state is in some doubt; see the notes after the results.", "values": {"anisotropy_constant_MJ_per_m3": null}, "structure": {"cell": {"a": 3.811, "c": 7.618}, "sites": [["Sr", "2g", 0, 0, 0.2532], ["Fe", "1c", 0.5, 0.5, 0], ["Al", "1d", 0.5, 0.5, 0.5], ["O", "2e", 0, 0.5, 0.5], ["O", "2f", 0, 0.5, 0], ["O", "2h", 0.5, 0.5, 0.2433]], "relaxed_in": "r²SCAN+U (U = 2.5 eV on Fe)", "starting_structure": "a calculated one, made by putting other elements into a structure from the Materials Project or the Crystallography Open Database and relaxing it with the learned potential PET-OMat"}, "ground_state": {"method": "r²SCAN+U", "program": "dft", "energy_above_hull_meV_per_atom": 42, "magnetic_order": "ferromagnetic"}, "notes_on_the_results": {"notes": ["None of the figures below is given as a value, since it is an oxide or a halide that comes out as a metal, which is often false and then spoils the anisotropy.", "Spin–orbit coupling is added to the collinear state by second variation. In r²SCAN the spin moments within atomic spheres are Fe 2.77, O1 0.07, O2 0.11, O3 0.13 μB. This calculation leaves out the U, so its moments and gap differ from the ground state's. The net spin moment gives μ₀M = 0.39 T.", "The spins come out lying in the plane at right angles to c. Along c they cost 0.340 meV per magnetic atom more, so K = −0.49 MJ/m³, to within about 0.01 from the k-points and their smearing.", "Orbital moments within atomic spheres, in second variation, with the spins along c and then along a, and positive where parallel to the atom's spin: Fe 0.009 and 0.004; O2 0.004 and 0.001; O3 0.000 and 0.003 μB.", "The remaining notes are on the crystal's structure and ground state.", "The crystal comes out as a metal with its U, which suits insulators: a U favours moments, and an order of charges or orbitals that would open a gap can be missed."]}, "run_times": {"this_property": ["r²SCAN single point with force-theorem magnetic anisotropy (10 atoms, 432 k-points, spin-polarised): 54 s on 4 vCPUs (AMD EPYC).", "r²SCAN single point with force-theorem magnetic anisotropy (10 atoms, 432 k-points, 3,456-point k-mesh for the non-self-consistent bands, spin-polarised): 54 s on 16 vCPUs (AMD EPYC).", "pymatgen, Ewald sums of magnetic dipoles: 2 s on 4 vCPUs (AMD EPYC).", "Together these used 18 vCPU-minutes."]}}